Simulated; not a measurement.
{"formula": "Fr2LiMnO4", "space_group": "Cmc2_1", "property": "band gap", "method": {"name": "HSE06, without phonons or spin–orbit coupling, but for the values that name the coupling", "program": "dft", "known_error": "In our tests on 44 magnetic insulators of 3d metals, HSE06 missed the measured gap, mostly an edge of absorption, by 0.7 eV on average, and was usually too wide."}, "notes": ["Excitations within a partly filled d shell can absorb light far below this gap.", "That is with the moments along c, and is only an estimate, since a magnet's band edges may be other states in the two methods.", "Coordinates of k are in the reciprocal axes of the conventional cell.", "The remaining notes are on the crystal's structure and ground state.", "Nearly all the compounds of Fr from which the hull is built are copies of like elements' compounds, so a missing competing phase is likelier than usual.", "r²SCAN+U can choose the wrong magnetic order, or give one to a crystal that really has none."], "caution": "The crystal's structure or ground state is in some doubt; see the notes after the results.", "structure": {"cell": {"a": 6.064, "b": 12.461, "c": 8.289}, "sites": [["Fr", "4a", 0, 0.0742, 0], ["Fr", "4a", 0, 0.3942, 0.1393], ["Li", "4a", 0, 0.2095, 0.4176], ["Mn", "4a", 0, 0.2976, 0.6991], ["O", "4a", 0, 0.1651, 0.6467], ["O", "4a", 0, 0.3582, 0.5153], ["O", "8b", 0.2317, 0.329, 0.8022]], "relaxed_in": "r²SCAN+U (U = 1.7 eV on Mn)", "starting_structure": "a guess, made by putting other elements into another crystal's structure, with its cell estimated from like compounds, by learned potentials and a fit to DFT's volumes"}, "values": {"band_gap_eV": 3.61, "gap_type": "indirect", "valence_top_at": "zone-boundary point k = (0, 0, 0.5)", "conduction_bottom_at": "zone-boundary point k = (0.5, 0.5, 0.5)", "least_direct_gap_eV": 3.67, "least_direct_gap_at": "zone-boundary point k = (0, 0, 0.5)", "band_gap_with_spin_orbit_eV": 3.6, "sizes_of_the_largest_moments_within_atomic_spheres_μB": {"Mn": 1.57}}, "ground_state": {"method": "r²SCAN+U", "program": "dft", "energy_above_hull_meV_per_atom": 0, "band_gap_eV": 2.19, "band_gap_with_spin_orbit_eV": 2.18, "magnetic_order": "antiferromagnetic", "kind_of_order_is_decided_in_this_method": false}, "notes_on_the_results": {"notes": ["The gap with spin–orbit coupling is HSE06's, less the 0.01 eV that the coupling takes from the gap in r²SCAN+U on this structure.", "The remaining notes are on the crystal's structure and ground state.", "The magnetic order is undecided, since the lowest states are too close to rank with confidence.", "The gap depends on the order: in r²SCAN+U and on the same k-points, another state, with a net moment of 2.0 μB per formula unit, has a gap that is 0.06 eV narrower."]}, "run_times": {"this_property": ["HSE06 single point (16 atoms, 32 k-points, spin-polarised): 88 s on 16 vCPUs (Intel Xeon)."]}}